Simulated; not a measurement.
{"formula": "C4H12N2O13Sr2", "space_group": "P-1", "property": "Bader charges", "method": {"name": "r²SCAN+rVV10, with Bader's analysis of the density", "program": "our DFT code", "known_error": "In our tests on over 100 crystals, our DFT code's and VASP's mean charges of an element differed by 0.01 e in the median, and by about 0.3 e at most, in perchlorates, where our DFT code's match a calculation with all the electrons."}, "notes": ["Sites are numbered by element in the order of the structure's list, and are given only where an element's atoms differ by 0.05 e or more.", "A Bader charge is not an oxidation state: in a salt it's usually smaller, and in an alloy it also counts how the atoms share the space.", "Our own script averages the atoms' charges, and gives any maximum of the density on a bond between two like atoms of a non-metal or metalloid to those atoms.", "The remaining notes are on the crystal's structure and ground state.", "The gap in r²SCAN+rVV10 is typically 20 to 30% too narrow, by our tests."], "caution": "The crystal's structure or ground state is in some doubt; see the notes after the results.", "values": {"mean_charges_e": {"Sr": 1.7, "C": 0.82, "O": -0.96, "N": 0.89, "H": 0.34}, "charges_of_unlike_sites_e": {"C1": -0.05, "C2": 1.7, "C3": 1.7, "C4": -0.05, "O1": -0.61, "O2": -1.25, "O3": -1.32, "O4": -1.32, "O5": -0.55, "O6": -0.58, "O7": -0.59, "O8": -0.59, "O9": -1.32, "O10": -1.32, "O11": -1.25, "O12": -1.26, "O13": -0.56, "H1": 0.63, "H2": 0.04, "H3": 0.06, "H4": 0.06, "H5": 0.63, "H6": 0.63, "H7": 0.62, "H8": 0.63, "H9": 0.62, "H10": 0.08, "H11": 0.03, "H12": 0.05}, "mean_basin_volumes_Å3": {"Sr": 16.3, "C": 7.9, "O": 16.5, "N": 6.0, "H": 4.5}}, "structure": {"cell": {"a": 7.407, "b": 7.914, "c": 12.405, "alpha": 107.38, "beta": 93.18, "gamma": 88.19}, "sites": [["Sr", "2i", 0.0181, 0.0631, 0.1749], ["Sr", "2i", 0.4544, 0.8554, 0.3282], ["C", "2i", 0.0709, 0.2665, 0.5251], ["C", "2i", 0.1752, 0.1036, 0.4622], ["C", "2i", 0.3271, 0.8742, 0.039], ["C", "2i", 0.4774, 0.7651, 0.9736], ["O", "2i", 0.0644, 0.3574, 0.1231], ["O", "2i", 0.0547, 0.2752, 0.8909], ["O", "2i", 0.1334, 0.0258, 0.3591], ["O", "2i", 0.1987, 0.9322, 0.9876], ["O", "2i", 0.2093, 0.3676, 0.2804], ["O", "2i", 0.2256, 0.5873, 0.2093], ["O", "2i", 0.2313, 0.709, 0.7086], ["O", "2i", 0.2874, 0.9889, 0.7496], ["O", "2i", 0.3056, 0.0488, 0.5135], ["O", "2i", 0.3303, 0.903, 0.145], ["O", "2i", 0.3289, 0.3855, 0.7806], ["O", "2i", 0.4468, 0.6145, 0.4232], ["O", "2i", 0.4732, 0.7975, 0.6496], ["N", "2i", 0.1682, 0.4388, 0.2051], ["N", "2i", 0.3315, 0.8301, 0.7021], ["H", "2i", 0.0559, 0.67, 0.1314], ["H", "2i", 0.0409, 0.7029, 0.527], ["H", "2i", 0.0208, 0.2461, 0.6013], ["H", "2i", 0.1633, 0.3781, 0.5521], ["H", "2i", 0.0676, 0.3229, 0.9729], ["H", "2i", 0.2274, 0.3591, 0.8195], ["H", "2i", 0.2949, 0.4867, 0.7549], ["H", "2i", 0.37, 0.5134, 0.389], ["H", "2i", 0.442, 0.6438, 0.5048], ["H", "2i", 0.4398, 0.6256, 0.9485], ["H", "2i", 0.4975, 0.8003, 0.8966], ["H", "2i", 0.3982, 0.2186, 0.9736]], "relaxed_in": "r²SCAN+rVV10", "starting_structure": "a measured one from the Crystallography Open Database"}, "ground_state": {"method": "r²SCAN+rVV10", "program": "our DFT code", "energy_above_hull_meV_per_atom": 336, "magnetic_order": "none"}, "notes_on_the_results": {"notes": ["The remaining notes are on the crystal's structure and ground state.", "Its volume ends 7% smaller than in the measured structure from which it began."]}, "run_times": {"this_property": ["Our DFT code, r²SCAN+rVV10 single point with Bader charges (66 atoms, 72 k-points): 52 s on 16 vCPUs (AMD EPYC)."]}}